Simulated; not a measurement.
{"formula": "Li2CaTa2O7", "space_group": "I4/mmm", "property": "band gap", "method": {"name": "HSE06, without phonons or spin–orbit coupling, but for the values that name the coupling", "program": "dft", "known_error": "In our tests on 25 oxides of early transition metals to which it gave 2 to 4 eV, HSE06 missed the measured gap, mostly an edge of absorption, by 0.4 eV on average, and was usually too wide."}, "notes": ["The change that spin–orbit coupling makes to the gap is from HSE06 made self-consistent with it.", "Coordinates of k are in the reciprocal axes of the conventional cell.", "The remaining notes are on the crystal's structure and ground state.", "A real form can lie above another if it is made at high pressure or temperature. DFT can also misrank two forms, as r²SCAN puts rutile above anatase, and hcp Co above bcc."], "caution": "The crystal's structure or ground state is in some doubt; see the notes after the results.", "structure": {"cell": {"a": 3.922, "c": 18.187}, "sites": [["Li", "4d", 0, 0.5, 0.25], ["Ca", "2a", 0, 0, 0], ["Ta", "4e", 0, 0, 0.387], ["O", "2b", 0, 0, 0.5], ["O", "4e", 0, 0, 0.2835], ["O", "8g", 0, 0.5, 0.1006]], "relaxed_in": "r²SCAN", "starting_structure": "a calculated one from the Materials Project"}, "values": {"band_gap_eV": 3.66, "gap_type": "indirect", "valence_top_at": "zone-boundary point k = (0.5, 0.5, 0)", "conduction_bottom_at": "Γ", "least_direct_gap_eV": 4.2, "least_direct_gap_at": "Γ", "band_gap_with_spin_orbit_eV": 3.65, "least_direct_gap_with_spin_orbit_eV": 4.12}, "ground_state": {"method": "r²SCAN", "program": "dft", "energy_above_hull_meV_per_atom": 31, "band_gap_eV": 2.67, "band_gap_with_spin_orbit_eV": 2.66, "magnetic_order": "none"}, "notes_on_the_results": {"notes": ["The remaining notes are on the crystal's structure and ground state.", "The crystal lies 31 meV per atom above another structure of this formula, one from the Materials Project in space group Pnma."]}, "run_times": {"this_property": ["HSE06 single point with band energies, 2 runs (12 atoms): 8 s (25 k-points, bands at 1 k-point) and 12 s (64 k-points, bands at 2 k-points) on 16 vCPUs (AMD EPYC).", "HSE06+SOC single point with band energies (12 atoms, 25 k-points, bands at 1 k-point): 22 s on 16 vCPUs (AMD EPYC).", "Together these used 11 vCPU-minutes."]}}